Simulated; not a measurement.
{"material": "amorphous Sb₁₈Ge₁₄Se₆₈", "family": "selector and phase-change alloys", "design": {"base": "Se", "second": "Ge", "second_percent": 14, "third": "Sb", "third_percent": 18, "fourth": null, "fourth_percent": 0}, "nominal_atomic_percent": {"Ge": 14.0, "Sb": 18.0, "Se": 68.0}, "method": "One cell of this glass, which learned potentials quenched from the melt and DFT then relaxed. One cell's values scatter about the glass's. The melts were cooled under a load, which was chosen to bring six trial glasses near their measured densities. So fast a quench leaves more disorder than a real glass has, and the composition may really crystallise or unmix. VASP then calculated the cells in r²SCAN+rVV10 at one k-point, without spin. A cell counts as relaxed if no force is over 0.15 eV/Å. A learned potential proposes how the ions follow a strain or a field, and directions in which it slides are pinned. That can leave one cell's modulus a fifth too high. The moduli are Voigt's averages, an upper bound. Neighbours are counted within 0.4 Å of the sum of their covalent radii but not across four-membered rings, and their means are over the atoms. The mean bond length averages each kind of bond's median. The formation energy is from the elements' crystals and molecules, whose runs had their own cutoff and k-meshes, with no correction. The electrons' responses are plain r²SCAN's. The spectrum is of independent electrons on a finer mesh, with the empty bands raised by HSE06's shift. Tauc's line is fitted where α is 100,000 to 400,000 per cm. The index is at 1550 nm, from that spectrum alone. The index leaves out the defects' absorption, below the Tauc gap or under 0.25 eV in r²SCAN. A nearly gapless cell's index can be a fifth from the others'.", "check_against_measurements": {"summary": "Against measurements on chalcogenide films and glasses, this method's mean error, and its root-mean-square error in a change, were: density 3% low and 4% (32 cases, and 1 with no value); Young's modulus 14% low and 20% (32 cases); index 7% high and 11% (18 cases); dielectric constant κ 4% high and 24% (8 cases, and 2 with no value); Tauc gap 22% low and 29% (27 cases). Over amorphous materials of all sorts, they were 1% high and 2% for 50 bond lengths, and 1% high and 13% for 53 coordination numbers. Between like materials the Tauc gap did no better than predicting no change. There were too few cases to judge dielectric constant κ. No formation energy or thermal conductivity was compared.", "properties": {"density": {"bar": "met", "least_change_taken_as_resolved": "10%"}, "Young's modulus": {"bar": "missed, with an error in a change of 20%, against a bar of 13% and 44% for predicting no change", "least_change_taken_as_resolved": "22%"}, "refractive index": {"bar": "missed, with an error in a change of 11%, against a bar of 3.5% and 22% for predicting no change", "least_change_taken_as_resolved": "13%"}, "mean bond length": {"bar": "missed, with an error in a change of 2.7% among films, against a bar of 2% and 22% for predicting no change", "least_change_taken_as_resolved": "4%"}, "mean coordination number": {"bar": "missed, with an error in a change of 13% (15% among films), against a bar of 10% and 69% for predicting no change", "least_change_taken_as_resolved": "17%"}}, "failed": {"Tauc gap, between like materials": "an error in a change of 29%, against a bar of 9% and 24% for predicting no change"}}, "atoms_in_the_cell": {"Ge": 14, "Sb": 18, "Se": 68}, "density_g_per_cm3": 4.666, "youngs_modulus_gpa": 16.914, "mean_coordination": 2.52, "mean_bond_length_angstrom": 2.495, "formation_energy_ev_per_atom": -0.157, "bulk_modulus_gpa": 14.624, "shear_modulus_gpa": 6.469, "failures": [], "structure_from_the_learned_potential": {"cubic_cell_side_angstrom": 14.478, "positions_angstrom": {"Ge": [[9.326, 2.21, 8.379], [14.457, 6.303, 13.951], [4.5, 13.923, 13.419], [9.286, 4.416, 11.634], [13.928, 14.359, 10.741], [5.606, 2.638, 2.727], [2.851, 1.957, 11.52], [1.937, 8.077, 2.196], [7.261, 7.237, 12.397], [11.042, 10.11, 3.322], [6.757, 12.715, 4.578], [9.378, 12.437, 2.257], [14.045, 12.378, 3.137], [12.36, 0.16, 1.846]], "Sb": [[10.116, 8.801, 9.3], [6.029, 0.909, 6.835], [8.171, 7.815, 5.334], [2.003, 3.861, 4.837], [4.836, 6.29, 3.823], [12.061, 7.024, 6.326], [7.924, 4.403, 0.874], [10.708, 12.103, 10.854], [4.763, 10.209, 5.925], [0.7, 6.848, 8.616], [13.555, 9.438, 14.047], [2.111, 0.853, 3.037], [1.949, 11.346, 10.131], [4.04, 4.875, 9.331], [6.005, 8.269, 8.998], [14.145, 2.08, 13.601], [0.057, 12.239, 7.154], [8.972, 3.876, 5.221]], "Se": [[4.777, 1.083, 10.399], [10.287, 10.571, 1.111], [10.676, 4.037, 3.219], [12.81, 13.862, 8.76], [7.971, 2.316, 2.457], [12.324, 0.744, 12.309], [1.19, 9.981, 1.026], [4.09, 8.756, 2.788], [10.506, 7.869, 3.753], [10.673, 2.347, 6.429], [2.061, 3.327, 2.276], [4.468, 13.345, 11.092], [5.622, 7.323, 14.124], [9.537, 5.944, 6.837], [7.228, 9.244, 11.145], [13.001, 14.293, 4.105], [2.018, 6.159, 0.738], [0.536, 8.007, 6.146], [5.482, 7.066, 6.233], [9.024, 2.932, 13.422], [11.529, 9.686, 11.308], [9.278, 14.334, 8.773], [3.284, 4.271, 11.75], [4.569, 12.849, 5.401], [14.472, 10.192, 8.764], [13.746, 12.973, 0.85], [7.17, 5.332, 10.964], [6.983, 13.825, 8.734], [13.841, 3.452, 5.157], [5.22, 3.521, 4.842], [12.698, 2.406, 1.242], [7.917, 0.219, 5.164], [10.158, 11.999, 4.459], [7.008, 12.422, 2.222], [0.817, 1.822, 10.303], [3.907, 7.306, 10.209], [13.347, 10.19, 3.815], [7.959, 14.17, 12.189], [0.865, 6.822, 4.073], [0.457, 12.567, 11.906], [1.758, 4.542, 8.095], [7.334, 6.699, 3.137], [10.608, 3.471, 9.915], [1.684, 10.651, 5.348], [4.843, 10.534, 8.54], [12.728, 5.033, 3.797], [10.655, 6.347, 11.983], [7.181, 3.059, 7.972], [2.171, 13.188, 8.333], [6.474, 9.442, 0.229], [9.291, 7.192, 13.672], [5.298, 10.744, 13.185], [10.068, 0.001, 1.319], [12.76, 7.292, 0.813], [13.735, 4.48, 12.618], [4.666, 0.476, 2.474], [8.83, 12.024, 12.728], [2.099, 1.338, 5.569], [0.245, 7.945, 12.256], [5.28, 4.09, 0.871], [11.404, 9.402, 7.12], [12.758, 6.043, 8.732], [1.884, 12.36, 3.728], [9.233, 11.221, 8.906], [7.391, 10.707, 5.691], [2.88, 1.129, 13.76], [3.718, 11.967, 0.006], [6.686, 0.268, 14.013]]}}, "structure_relaxed_by_dft": {"cubic_cell_side_angstrom": 14.507, "positions_angstrom": {"Ge": [[9.485, 2.098, 8.523], [14.407, 6.415, 13.84], [4.638, 13.984, 13.559], [9.276, 4.443, 11.674], [14.033, 14.33, 10.918], [5.567, 2.701, 2.689], [2.928, 1.936, 11.626], [1.821, 8.149, 2.016], [7.19, 7.274, 12.219], [11.112, 10.18, 3.379], [6.872, 12.659, 4.635], [9.431, 12.472, 2.248], [14.056, 12.435, 3.211], [12.376, 0.23, 1.868]], "Sb": [[9.981, 8.672, 9.503], [6.139, 0.735, 6.98], [7.912, 7.958, 5.347], [2.469, 3.906, 4.881], [4.762, 6.577, 3.524], [11.873, 6.93, 6.182], [7.884, 4.541, 0.918], [10.716, 12.063, 10.999], [4.621, 10.276, 5.801], [0.719, 6.57, 8.302], [13.491, 9.573, 13.907], [2.065, 0.897, 3.0], [2.031, 11.306, 10.28], [4.155, 4.729, 9.397], [5.939, 8.264, 8.815], [14.249, 2.183, 13.637], [0.126, 12.335, 7.35], [9.101, 3.719, 5.438]], "Se": [[4.85, 1.087, 10.512], [10.382, 10.584, 1.137], [10.645, 4.115, 3.353], [12.913, 13.917, 8.91], [7.937, 2.444, 2.507], [12.461, 0.687, 12.511], [1.061, 10.099, 0.944], [3.98, 8.913, 2.566], [10.392, 7.987, 3.835], [10.879, 2.251, 6.608], [2.036, 3.411, 2.349], [4.652, 13.347, 11.249], [5.576, 7.366, 13.993], [9.567, 5.879, 6.897], [7.004, 9.308, 11.006], [13.058, 14.419, 4.13], [1.934, 6.219, 0.582], [0.889, 7.936, 6.02], [5.26, 7.181, 6.047], [8.844, 3.031, 13.48], [11.329, 9.582, 11.529], [9.413, 14.219, 8.79], [3.254, 4.287, 11.783], [4.65, 12.915, 5.381], [0.078, 10.23, 8.879], [13.724, 13.011, 0.914], [7.241, 5.379, 10.769], [7.121, 13.72, 8.86], [13.86, 3.577, 5.318], [5.22, 3.623, 4.832], [12.707, 2.478, 1.216], [8.021, 0.145, 5.273], [10.24, 12.098, 4.45], [7.054, 12.318, 2.292], [0.85, 1.786, 10.466], [3.871, 7.217, 10.005], [13.402, 10.253, 3.984], [8.062, 14.332, 12.295], [0.961, 6.793, 3.882], [0.568, 12.562, 12.078], [1.946, 4.304, 8.037], [7.245, 7.191, 2.974], [10.703, 3.339, 10.138], [1.76, 10.758, 5.431], [4.656, 10.47, 8.424], [12.766, 5.027, 4.001], [10.664, 6.342, 12.068], [7.327, 2.917, 8.056], [2.259, 13.22, 8.552], [6.345, 9.528, 14.443], [9.149, 7.27, 13.587], [4.676, 10.635, 13.163], [10.071, 0.043, 1.331], [12.708, 7.423, 0.67], [13.693, 4.546, 12.588], [4.65, 0.518, 2.511], [8.627, 12.033, 12.591], [2.102, 1.399, 5.547], [0.189, 8.054, 12.144], [5.25, 4.203, 0.874], [11.465, 9.204, 7.381], [12.956, 5.378, 8.066], [1.882, 12.456, 3.764], [9.566, 11.143, 8.812], [7.437, 10.677, 5.869], [3.018, 1.198, 13.877], [3.671, 12.11, 0.167], [6.841, 0.188, 14.22]]}}, "run_times": ["melt and quench on a learned NEP in LAMMPS, and an anneal on PET-MAD-S 1.6, 6 runs (100 atoms): 1,057 to 1,222 s each on 4 vCPUs (AMD EPYC).", "r²SCAN+rVV10 relaxation in VASP, 6 runs (100 atoms): 393 to 1,211 s each on 16 vCPUs (AMD EPYC, Intel Xeon).", "r²SCAN response to a field in VASP, with no result, 3 runs: 79 to 147 s each on 16 vCPUs (AMD EPYC, Intel Xeon).", "r²SCAN+rVV10 elastic constants in VASP, 6 runs (100 atoms): 704 to 1,380 s each on 16 vCPUs (AMD EPYC, Intel Xeon).", "HSE06 levels in VASP, 4 runs (100 atoms): 166 to 777 s each on 16 vCPUs (AMD EPYC).", "r²SCAN optical spectrum in VASP, 4 runs (100 atoms): 443 to 633 s each on 16 vCPUs (AMD EPYC, Intel Xeon).", "r²SCAN response to a field in VASP (100 atoms): 2,219 s on 16 vCPUs (Intel Xeon).", "r²SCAN+rVV10 force constants in VASP (100 atoms): 930 s on 16 vCPUs (Intel Xeon)."]}